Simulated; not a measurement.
{"formula": "NaCd2Zn2P3", "space_group": "R-3m", "property": "refractive index and optical absorption", "method": {"name": "r²SCAN by independent particles, moved to HSE06's gap, without excitons, local fields, phonons or spin–orbit coupling", "program": "dft", "known_error": "In our tests on 54 crystals with direct gaps over 1.2 eV, it missed the refractive index measured below the gap by 3% on average, while Abbe numbers were about a quarter too high, and absorption near the edge was often only half the measured."}, "notes": ["The onsets share the error of HSE06's gap. In our tests on 150 semiconductors to which it gave 1 to 4 eV, HSE06 missed the measured gap by 0.3 eV on average, and was up to about 1 eV too narrow in ionic ones."], "caution": "Some of these results are doubtful; see the notes after them.", "structure": {"cell": {"a": 4.065, "c": 35.03}, "sites": [["Na", "3a", 0, 0, 0], ["Cd", "6c", 0, 0, 0.2023], ["Zn", "6c", 0, 0, 0.396], ["P", "3b", 0, 0, 0.5], ["P", "6c", 0, 0, 0.2765]], "relaxed_in": "r²SCAN", "starting_structure": "a calculated one, made by putting other elements into a structure from the Materials Project or the Crystallography Open Database and relaxing it with the learned potential PET-OMat"}, "values": {"refractive_index_at_long_wavelengths": 3.15, "electronic_permittivity": 9.92, "refractive_index_at_589_nm": 3.68, "refractive_index_at_589_nm_by_polarisation": {"across c": 3.73, "along c": 3.58}, "birefringence_at_long_wavelengths": 0.189, "birefringence_at_589_nm": 0.147, "abbe_number": null, "onset_of_direct_absorption_at_1_per_μm_eV": 1.14, "onset_above_band_gap_eV": 0.08, "onset_of_direct_absorption_at_10_per_μm_eV": 2.41, "direct_absorption_at_589_nm_per_μm": 4.0, "efficiency_of_an_ideal_solar_cell_0.5_μm_thick_by_direct_absorption_percent": 27.9}, "ground_state": {"method": "r²SCAN", "program": "dft", "energy_above_hull_meV_per_atom": 0, "magnetic_order": "none"}, "notes_on_the_results": {"notes": ["Every transition is moved up by 0.25 eV, which makes the least direct gap 1.06 eV, as in HSE06. That is also its band gap.", "The transition across r²SCAN's least direct gap, at Γ, is allowed: its Kane energy 2|p|²/m is 4.73 eV, as a mean over polarisations (7.1 across c and 0.00 along c). That is summed over the 2 transitions within about 0.03 eV of the lowest.", "Some polarisation reaches 1 per μm at 1.10 eV, and at 2.26 eV all of them do, a spread of 1.16 eV. By axis, it is first reached at 1.10 eV across c and 2.26 eV along c.", "Up to 8 eV, the mean ε₂, smoothed by 0.1 eV, has peaks of 15 at 3.8 eV and 19 at 4.8 eV.", "Light of 589 nm lies above the direct gap, so the index there is the real part of a complex one, which we haven't tested and which can change fast with the wavelength. The mean index rises by 0.6067 from 656 to 486 nm, for an Abbe number of 4.4, which doesn't count, since the crystal absorbs at or near those wavelengths.", "Sunlight (AM1.5G) offers 45.3 mA/cm² above the band gap of 1.06 eV, of which a film 500 nm thick on a mirror, with no reflection at its front, absorbs 39.7. With only the radiative loss of a perfect absorber with that gap, a film's efficiency would be 27.9%.", "The remaining notes are on the crystal's structure and ground state.", "At its size, the gap in r²SCAN is typically 20 to 40% too narrow, by our tests, and can be under half the real one."]}, "run_times": {"this_property": ["HSE06 single point with band energies (8 atoms, 100 k-points, bands at 2 k-points): 25 s on 16 vCPUs (Intel Xeon).", "r²SCAN single point with independent-particle optics (8 atoms, 196 k-points, 77 bands, k·p interpolation between the k-points): 19 s on 4 vCPUs (Intel Xeon).", "r²SCAN single point with independent-particle optics (8 atoms, 196 k-points, 1 k-point for the optics, 12 empty bands): 26 s on 4 vCPUs (Intel Xeon).", "Together these used 9.7 vCPU-minutes."]}}